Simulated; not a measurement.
{"subject": "Diffusion of one Al adatom at a B step (with a triangular microfacet), with In in every second site of its edge, of Al(111)", "series": ["Al adatoms at a B step (with a triangular microfacet) of Al(111), with a solute in its edge, in which the solute changes"], "substrate": "The cell has Al₉₄In₂ and one adatom, in 11.28 × 13.23 Å at 90°, and is 25.3 Å high. It was cut from the fcc crystal (a = 3.990 Å in r²SCAN+rVV10), with close-packed rows along x, and its lowest 48 atoms are held. The slab is the vicinal (3 3 2) face, whose straight steps have no kinks and lie only five or six rows apart. The added element's arrangement is a chosen model, and wasn't compared with others, such as mixed, clustered or misfitted ones. The clean slab was relaxed in each semilocal method, also from one random shake, which found nothing lower by over 0.02 eV. No other reconstruction was tried, whatever the real face does.", "method": {"r²SCAN+rVV10": "Plane-wave PAW in the DFT code, with a cutoff of 450 eV (the middle of a smooth one), 3 × 3 k-points centred on Γ, Gaussian smearing of 0.15 eV extrapolated to zero, and a dipole correction. Sites and saddles were run without spin, unless a test of each found a lower magnetic state. Each site and saddle is converged to 0.03 eV/Å on DFT's own forces, and each saddle's DFT curvature along its path is negative or nearly zero, unless a doubt says otherwise. Forces had an SCF tolerance of 1e-6 eV an atom, which is looser than the default. Each energy had the default, and the program's search for lower electronic states.", "PBEsol": "Converged in the same way at its own lattice constant (+0.6%), with a cutoff of 420 eV. Its points began at r²SCAN+rVV10's, and it had no search of its own for other sites or paths.", "RPBE": "Converged in the same way at its own lattice constant (+1.9%), with a cutoff of 420 eV. Its points began at r²SCAN+rVV10's, and it had no search of its own for other sites or paths.", "search": "The learned potential PET-MAD-S v1.6.0 and then PET-OMAD-S v1.0.0, corrected to this case's 55 r²SCAN+rVV10 points, proposed the structures. From 23 unlike places it found 5 sites and traced 8 paths between sites, and 3 exchanges with one surface atom, of which DFT followed the lowest if it came within about 0.6 eV of the hops. Every energy here is DFT's, but which sites a saddle joins, and the stability of each point in other directions, rest on that corrected potential.", "left_out": "The energies have no zero-point or thermal part, and no spin–orbit coupling. The cell is neutral, and the surface has no defects but those named."}, "known_errors": ["Against 5 measured barriers along steps, r²SCAN+rVV10's median error is 35% (0.27 eV), and against 10 measured Ehrlich–Schwoebel barriers it is 0.15 eV (120% of their mean size), with 0.68 eV the worst. PBEsol's are 39% and 136%, and RPBE's 30% and 98%. Always guessing the median measured value would err by 18% and 0.05 eV (44%), so both miss our marks. It was noticed afterwards that one measured descent probably counts from a trap at the step's brink. Counted so, r²SCAN+rVV10's median error falls to 0.10 eV (85%), which still misses. Real steps have kinks, at which descent can be easier. On flat faces, mostly of metals, r²SCAN+rVV10's barriers have a median error of 26% against 87 measurements, which misses our mark of 20%.", "Against 26 measured adsorption energies of metal atoms, nearly all on metals, r²SCAN+rVV10's median error is 26% (0.53 eV; always guessing the measured median gives 15%), and it binds too strongly in 21. That misses our mark of 10%.", "A harder search from other starts, begun on another potential, was made for 7 random cases of this sort (1 slower one had not ended, and may do worse). It changed none of 27 barriers by over 0.03 eV, and 1 more had a value in only one of the searches. Rearranged structures are only met by chance, and it met one over 0.1 eV below the usual search's lowest in none of those cases.", "In 4 random cases at steps, one more layer with a finer k-mesh and more vacuum changed barriers by a mean of 0.02 eV (4% of their mean size) and at most 0.05 eV, and adsorption energies by a mean of 0.01 eV (1% or less of their mean size) and at most 0.01 eV. It changed one case's Ehrlich–Schwoebel barriers by more, from +0.09 to -0.06 eV by a hop, and from -0.07 to -0.16 by exchange. Wider terraces weren't tried. "], "meanings": "An adsorption energy is from the clean slab and the free atom, and is negative where the atom binds. The terrace's hop runs along the step, between the first and second rows behind the edge's own. A barrier for descending counts from the lowest site at the brink, or from the terrace's if the brink has none. An Ehrlich–Schwoebel barrier is the descent's saddle less that of the terrace's hop. In an exchange the adatom takes the place of an atom of the edge, and pushes it out to the step's foot. Exchange on the terrace and along the foot isn't covered, though on some (100) faces it is the terrace's easier move.", "doubts": ["Some of these results are doubtful; see the notes after them."], "energies_eV": {"barrier for hopping on the terrace": {"r²SCAN+rVV10": 0.083, "PBEsol": 0.071, "RPBE": 0.069}, "barrier for hopping along the step's foot": {"r²SCAN+rVV10": 0.33, "PBEsol": 0.277, "RPBE": 0.236}, "barrier for descending by a hop": {"r²SCAN+rVV10": 0.545, "PBEsol": 0.533, "RPBE": 0.476}, "barrier for descending by exchange": {"r²SCAN+rVV10": 0.161, "PBEsol": 0.104, "RPBE": 0.112}, "energy at the step's foot, from the terrace": {"r²SCAN+rVV10": -0.594, "PBEsol": -0.582, "RPBE": -0.449}, "adsorption energy at the step's foot": {"r²SCAN+rVV10": -3.343, "PBEsol": -3.42, "RPBE": -2.781}, "adsorption energy in the rearranged structure": {"r²SCAN+rVV10": -3.709}}, "agreement_between_methods": ["The barrier for hopping along the step's foot spans 0.094 eV among these 3 methods, or 33% of their mean size.", "The adsorption energy at the step's foot spans 0.639 eV among these 3 methods, or 20% of their mean size.", "Of descent by a hop and descent by exchange, descent by exchange is lower in r²SCAN+rVV10, PBEsol and RPBE.", "They agree on the sign of each energy that more than one of them gives."], "rates_per_second": {"about": "At 25, 100, 250 and 400 °C, for crossing one copy of that saddle from the site that its barrier counts from, by transition-state theory with no tunnelling or recrossing. Every method takes r²SCAN+rVV10's prefactors, which treat the adatom alone, on a held slab, as a quantum harmonic oscillator. The prefactors haven't been checked against measurements, and an error of 0.1 eV in a barrier changes a rate 49-fold at 25 °C and 5.6-fold at 400 °C.", "hopping on the terrace": {"prefactor": "2.8e12, 2.8e12, 2.8e12, 2.7e12 (from vibrations of 2.2, 5.5 and 6.6 THz at the site, and 4.5 and 6.3 THz across the saddle)", "note": "The barrier is under 3 kT from 25 °C in PBEsol and RPBE, and from 100 °C in r²SCAN+rVV10. The motion is then no longer by separate hops, and the rate is only a scale.", "r²SCAN+rVV10": "1.1e11, 2.1e11, 4.4e11, 6.6e11", "PBEsol": "1.8e11, 3.0e11, 5.7e11, 8.1e11", "RPBE": "1.9e11, 3.2e11, 6.0e11, 8.4e11", "fastest_over_slowest": "1.7, 1.5, 1.4, 1.3"}, "hopping along the step's foot": {"prefactor": "3.9e12, 3.9e12, 3.9e12, 3.9e12 (from vibrations of 4.4, 5.8 and 6.3 THz at the site, and 5.2 and 8.0 THz across the saddle)", "r²SCAN+rVV10": "1.0e7, 1.3e8, 2.6e9, 1.3e10", "PBEsol": "8.0e7, 7.0e8, 8.3e9, 3.3e10", "RPBE": "4.0e8, 2.5e9, 2.1e10, 6.6e10", "fastest_over_slowest": "39, 19, 8, 5.1"}, "descending by a hop": {"prefactor": "2.8e12, 2.7e12, 2.7e12, 2.7e12 (from vibrations of 2.2, 5.5 and 6.6 THz at the site, and 4.9 and 6.0 THz across the saddle)", "r²SCAN+rVV10": "1.7e3, 1.2e5, 1.5e7, 2.3e8", "PBEsol": "2.7e3, 1.7e5, 2.0e7, 2.8e8", "RPBE": "2.5e4, 1.0e6, 7.1e7, 7.4e8", "fastest_over_slowest": "15, 8.5, 4.6, 3.3"}, "descending by exchange": {"prefactor": "2.8e12, 2.8e12, 2.8e12, 2.7e12 (assumed to be that for hopping on the terrace, so these rates may be tenfold off or more)", "note": "The barrier is under 3 kT from 250 °C in PBEsol and RPBE, and from 400 °C in r²SCAN+rVV10. The motion is then no longer by separate hops, and the rate is only a scale.", "r²SCAN+rVV10": "5.3e9, 1.9e10, 7.8e10, 1.7e11", "PBEsol": "4.9e10, 1.1e11, 2.7e11, 4.6e11", "RPBE": "3.6e10, 8.5e10, 2.3e11, 4.0e11", "fastest_over_slowest": "9.2, 5.9, 3.5, 2.7"}}, "sites_and_saddles_in_r²SCAN+rVV10": {"terrace site": {"nearest_neighbours_A": "2 Al at 2.60, 1 Al at 2.87, 1 Al at 3.04", "distance_beyond_the_edge's_row_A": -4.72, "height_over_the_edge's_row_A": 2.0, "most_displaced_atom_of_the_slab": "Al, by 0.20 Å", "adatom's_Hirshfeld_moment_muB": 0.0, "change_in_the_work_function_eV": 0.08, "atoms_around_the_adatom_A": "Al 0.00 0.00 0.00; Al -1.60 0.27 -2.03; Al 1.60 0.27 -2.04; Al 0.01 2.49 -1.42; Al 0.00 -2.03 -2.26; Al 2.87 2.66 -1.56; Al -2.88 2.67 -1.56"}, "saddle on the terrace": {"energy_over_the_terrace_site_eV": 0.083, "nearest_neighbours_A": "1 Al at 2.64, 1 Al at 2.65, 1 Al at 2.79", "distance_beyond_the_edge's_row_A": -3.31, "height_over_the_edge's_row_A": 2.1, "most_displaced_atom_of_the_slab": "Al, by 0.16 Å", "adatom's_Hirshfeld_moment_muB": 0.0, "change_in_the_work_function_eV": 0.09, "adatom's_rough_share_of_the_motion_along_the_path": 0.81, "atoms_around_the_adatom_A": "Al 0.00 0.00 0.00; Al 1.18 1.37 -1.92; Al -0.38 -1.18 -2.34; Al -1.75 1.22 -1.80; Al 2.45 -1.08 -2.22; In -0.31 3.83 -1.10; Al -3.20 -1.12 -2.31"}, "saddle of the descent by a hop": {"energy_over_the_terrace_site_eV": 0.545, "nearest_neighbours_A": "1 Al at 2.64, 1 In at 2.74", "distance_beyond_the_edge's_row_A": 0.99, "height_over_the_edge's_row_A": 2.19, "most_displaced_atom_of_the_slab": "In, by 0.19 Å", "adatom's_Hirshfeld_moment_muB": 0.0, "change_in_the_work_function_eV": 0.04, "adatom's_rough_share_of_the_motion_along_the_path": 0.98, "atoms_around_the_adatom_A": "Al 0.00 0.00 0.00; Al 1.13 -0.58 -2.32; In -1.95 -0.42 -1.88; Al -0.37 -2.91 -2.67; Al -0.38 0.79 -4.29; In 3.90 -0.45 -1.94"}, "saddle of the descent by exchange": {"energy_over_the_terrace_site_eV": 0.161, "nearest_neighbours_A": "1 Al at 2.65, 1 Al at 2.68, 1 Al at 2.74, 1 In at 3.17", "distance_beyond_the_edge's_row_A": -1.01, "height_over_the_edge's_row_A": 1.88, "most_displaced_atom_of_the_slab": "Al, by 0.67 Å", "adatom's_Hirshfeld_moment_muB": 0.0, "change_in_the_work_function_eV": 0.08, "adatom's_rough_share_of_the_motion_along_the_path": 0.23, "atoms_around_the_adatom_A": "Al 0.00 0.00 0.00; Al -0.28 1.98 -1.73; Al 1.29 -1.12 -2.06; Al -1.59 -1.00 -1.99; In 2.55 1.41 -1.23; In -3.07 1.54 -1.28; Al -0.19 0.32 -4.11"}, "site at the step's foot": {"energy_over_the_terrace_site_eV": -0.594, "nearest_neighbours_A": "1 Al at 2.70, 1 Al at 2.72, 2 Al at 2.74, 1 In at 2.85", "distance_beyond_the_edge's_row_A": 2.49, "height_over_the_edge's_row_A": -0.11, "most_displaced_atom_of_the_slab": "In, by 0.14 Å", "adatom's_Hirshfeld_moment_muB": 0.0, "change_in_the_work_function_eV": 0.03, "atoms_around_the_adatom_A": "Al 0.00 0.00 0.00; Al 1.36 1.30 -1.93; Al -0.12 -1.14 -2.46; Al 1.30 -2.39 -0.33; Al -1.53 1.27 -1.89; In -1.61 -2.34 0.17; Al 2.74 -1.08 -2.40; Al -2.95 -1.10 -2.37; Al -0.10 3.68 -1.56"}, "saddle along the step's foot": {"energy_over_the_terrace_site_eV": -0.264, "nearest_neighbours_A": "1 Al at 2.56, 1 Al at 2.57, 2 Al at 2.90", "distance_beyond_the_edge's_row_A": 2.35, "height_over_the_edge's_row_A": -0.08, "most_displaced_atom_of_the_slab": "Al, by 0.24 Å", "adatom's_Hirshfeld_moment_muB": 0.0, "change_in_the_work_function_eV": 0.01, "adatom's_rough_share_of_the_motion_along_the_path": 0.85, "atoms_around_the_adatom_A": "Al 0.00 0.00 0.00; Al 0.00 -2.55 -0.24; Al 0.00 1.54 -2.05; Al -1.41 -0.96 -2.34; Al 1.41 -0.96 -2.34; In 2.83 -2.15 0.09; In -2.83 -2.16 0.09; Al -2.83 1.44 -1.98; Al 2.83 1.44 -1.98"}, "rearranged structure": {"energy_over_the_terrace_site_eV": -0.96, "nearest_neighbours_A": "1 Al at 2.73, 1 Al at 2.76, 1 Al at 2.78, 1 Al at 2.79, 1 Al at 2.81, 1 Al at 2.82, 1 Al at 2.87, 1 In at 2.96", "distance_beyond_the_edge's_row_A": 0.04, "height_over_the_edge's_row_A": 0.02, "most_displaced_atom_of_the_slab": "In, by 2.78 Å, with its neighbours 1 Al at 2.94, 2 Al at 2.96, 1 Al at 2.98, 1 Al at 3.03 Å", "adatom's_Hirshfeld_moment_muB": 0.0, "change_in_the_work_function_eV": 0.05, "atoms_around_the_adatom_A": "Al 0.00 0.00 0.00; Al -2.73 -0.03 -0.04; Al 0.02 -1.08 -2.54; Al 1.44 -2.35 -0.40; Al -1.38 -2.39 -0.42; Al 2.81 0.00 0.01; Al -1.38 1.36 -2.05; Al 1.44 1.31 -2.11; In 1.42 2.51 0.68; Al -2.79 -1.09 -2.56; Al 2.87 -1.07 -2.54; Al 0.01 3.73 -1.63"}}, "clean_surface": {"work_function_eV": {"r²SCAN+rVV10": 4.12, "PBEsol": 4.08, "RPBE": 3.91}}, "free_atom": {"moment_muB": {"r²SCAN+rVV10": 1.0, "PBEsol": 1.0, "RPBE": 1.0}}, "notes_on_the_results": {"doubts": ["The search met a structure in which the atom has gone beneath the surface, or displaced or reacted with its atoms, and which is 0.37 eV lower in r²SCAN+rVV10. So any barriers are those of a metastable adatom, and the barrier to that structure, which wasn't calculated, may be lower."]}, "run_times": ["r²SCAN+rVV10 relaxation of a bulk metal in the DFT code (1 atoms): 7 s on 8 vCPUs (AMD EPYC).", "r²SCAN+rVV10 relaxation of a clean slab (96 atoms): 136 s on 16 vCPUs (AMD EPYC).", "search for sites and paths on the learned potential PET-MAD-S v1.6.0 (97 atoms): 905 s on 8 vCPUs (AMD EPYC).", "r²SCAN+rVV10 single points that steer the search in the DFT code, 9 runs (97 atoms): 34 to 395 s each on 16 vCPUs (AMD EPYC, AMD EPYC 9755, Intel Xeon, Intel Xeon 6975P-C).", "search for sites and paths on the learned potential PET-OMAD-S v1.0.0, corrected to the DFT points so far, 5 runs (97 atoms): 144 to 543 s each on 8 vCPUs (AMD EPYC, Intel Xeon).", "r²SCAN+rVV10 points that settle a minimum, and its search for lower states, in the DFT code, 4 runs (97 atoms): 128 to 699 s each on 16 vCPUs (AMD EPYC, Intel Xeon).", "r²SCAN+rVV10 points that settle a saddle, and its search for lower states, in the DFT code, 6 runs (97 atoms): 164 to 703 s each on 16 vCPUs (AMD EPYC, Intel Xeon, Intel Xeon 6975P-C).", "r²SCAN+rVV10 single point of a clean slab, with the search for lower states, in the DFT code (96 atoms): 323 s on 16 vCPUs (Intel Xeon 6975P-C).", "r²SCAN+rVV10 states of a free atom in the DFT code (1 atoms): 222 s on 8 vCPUs (AMD EPYC).", "r²SCAN+rVV10 single points for the adatom's vibrations in the DFT code, 5 runs (97 atoms): 150 to 314 s each on 16 vCPUs (AMD EPYC, Intel Xeon, Intel Xeon 6975P-C).", "PBEsol relaxation of a bulk metal in the DFT code (1 atoms): 5 s on 8 vCPUs (AMD EPYC).", "PBEsol relaxation of a clean slab, 2 runs (96 atoms): 25 to 288 s each on 16 vCPUs (Intel Xeon, Intel Xeon 6975P-C).", "PBEsol single point of a clean slab, with the search for lower states, in the DFT code (96 atoms): 240 s on 16 vCPUs (Intel Xeon 6975P-C).", "PBEsol states of a free atom in the DFT code (1 atoms): 65 s on 8 vCPUs (AMD EPYC).", "PBEsol points that settle a minimum, and its search for lower states, in the DFT code, 2 runs (97 atoms): 161 to 162 s each on 16 vCPUs (AMD EPYC 9755, Intel Xeon Platinum 8488C).", "PBEsol points that settle a saddle, and its search for lower states, in the DFT code, 6 runs (97 atoms): 89 to 234 s each on 16 vCPUs (AMD EPYC, AMD EPYC 9755, Intel Xeon, Intel Xeon 6975P-C, Intel Xeon Platinum 8488C).", "RPBE relaxation of a bulk metal in the DFT code (1 atoms): 6 s on 8 vCPUs (AMD EPYC).", "RPBE relaxation of a clean slab, 2 runs (96 atoms): 94 to 149 s each on 16 vCPUs (Intel Xeon).", "RPBE single point of a clean slab, with the search for lower states, in the DFT code (96 atoms): 141 s on 16 vCPUs (AMD EPYC).", "RPBE states of a free atom in the DFT code (1 atoms): 41 s on 8 vCPUs (AMD EPYC).", "RPBE points that settle a minimum, and its search for lower states, in the DFT code, 2 runs (97 atoms): 102 to 112 s each on 16 vCPUs (AMD EPYC).", "RPBE points that settle a saddle, and its search for lower states, in the DFT code, 6 runs (97 atoms): 96 to 497 s each on 16 vCPUs (AMD EPYC, AMD EPYC 9755, Intel Xeon, Intel Xeon 6975P-C)."]}